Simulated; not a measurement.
{"formula": "BaO", "space_group": "P6_3/mmc", "property": "band gap under pressure", "method": {"name": "r²SCAN, from cells of slightly less and more volume with the shape and atoms relaxed, at 0 K", "program": "dft", "known_error": "In our tests of r²SCAN on nine mostly stiff crystals without moments, the gap's dE/d ln V was on average 1.0 eV from the measured one and its dE/dP 7 meV per GPa, though a soft crystal's error per GPa can be many times that."}, "notes": ["The remaining notes are on the crystal's structure and ground state.", "The gap in r²SCAN is typically 20 to 30% too narrow, by our tests."], "values": {"gap_slope_with_pressure_meV_per_GPa": -21.8, "gap_slope_with_log_volume_eV": 1.63, "least_direct_gap_slope_with_log_volume_eV": 1.27, "hydrostatic_bulk_modulus_GPa": 74.8}, "measured": ["Measured on BaO (NaCl type, Fm-3m): bulk modulus 69 GPa.", "Measured on BaO (rock salt, Fm-3m): bulk modulus 73.97 GPa (296 K, adiabatic, Hill average of single-crystal constants, ultrasonic pulse).", "Measured on BaO (Fm-3m): bulk modulus 74.06 GPa (298 K, isothermal)."], "structure": {"cell": {"a": 3.865, "c": 52.048}, "sites": [["Ba", "2a", 0, 0, 0], ["Ba", "2c", "1/3", "2/3", 0.25], ["Ba", "4e", 0, 0, 0.1252], ["Ba", "4f", "1/3", "2/3", 0.0626], ["Ba", "4f", "1/3", "2/3", 0.6874], ["O", "4e", 0, 0, 0.2184], ["O", "4f", "1/3", "2/3", 0.1563], ["O", "4f", "1/3", "2/3", 0.531], ["O", "4f", "1/3", "2/3", 0.5942]], "relaxed_in": "r²SCAN", "starting_structure": "a calculated one from the Materials Project"}, "ground_state": {"method": "r²SCAN", "program": "dft", "energy_above_hull_meV_per_atom": 10, "band_gap_eV": 2.74, "magnetic_order": "none"}, "notes_on_the_results": {"notes": ["With 2% less and more volume (steps of 0.02 in ln V), and the shape and atoms relaxed, the pressure changes by +1.56 and −1.43 GPa, which is a bulk modulus of 74.8 GPa. Each 1% of volume changes a by 0.36% and c by 0.29%.", "The r²SCAN gap changes by −34 meV when squeezed and by +31 meV when stretched, so dE/d ln V is 1.63 eV and dE/dP is −21.8 meV per GPa.", "The least direct gap changes by −28 meV when squeezed and by +23 meV when stretched, so its dE/d ln V is 1.27 eV and its dE/dP is −17.0 meV per GPa.", "The remaining notes are on the crystal's structure and ground state.", "The crystal's relaxation began in space group Cmcm with 32 atoms in the primitive cell, and ended within 0.03 Å of the higher symmetry of space group P6_3/mmc.", "The crystal lies 10 meV per atom above another structure of this formula, a measured one (COD 9008599) in space group Fm-3m."]}, "run_times": {"this_property": ["r²SCAN relaxation in a fixed cell, 6 runs (32 atoms, 100 k-points): from 26 s (1 step) to 45 s (4 steps) on 16 vCPUs, summing to 3.4 min.", "r²SCAN single point with band energies, 3 runs (32 atoms, 36 k-points): from 21 s to 25 s (both of those: bands at 32 k-points) on 16 vCPUs (AMD EPYC), summing to 70 s.", "Together these used 73 vCPU-minutes."]}}